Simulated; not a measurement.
{"formula": "KNO3", "space_group": "R3m", "property": "spin–orbit splittings at the band edges", "method": {"name": "r²SCAN with spin–orbit coupling", "program": "dft", "known_error": "In our tests on 11 semiconductors with no atom heavier than tellurium, r²SCAN's split-off energies were typically 5% under the measured ones (in Carrier and Wei, arXiv:cond-mat/0403409), while its gaps are usually too narrow, and its spin splittings have had only one test against measurement (Sakano et al., arXiv:1205.3005)."}, "notes": ["The bands, and so the gap, were made self-consistent with spin–orbit coupling, with no atom moved.", "Coordinates of k are in the reciprocal axes of the conventional cell.", "The remaining notes are on the crystal's structure and ground state.", "The gap in r²SCAN is typically 20 to 30% too narrow, by our tests."], "structure": {"cell": {"a": 5.446, "c": 8.827}, "sites": [["K", "3a", 0, 0, 0], ["N", "3a", 0, 0, 0.4362], ["O", "9b", 0.1329, 0.8671, 0.4348]], "relaxed_in": "r²SCAN", "starting_structure": "a measured one from the Crystallography Open Database"}, "values": {"r²SCAN_gap_without_the_coupling_eV": 3.62, "r²SCAN_gap_with_the_coupling_eV": 3.62, "valence_top_at": "zone-boundary point k = (0, 0, 1.5)", "conduction_bottom_at": "zone-boundary point k = (0, 0, 1.5)", "valence_spin_splitting_meV": 0, "valence_spin_splitting_coefficient_α_eV_Å": "under 0.05", "conduction_spin_splitting_meV": 0, "conduction_spin_splitting_coefficient_α_eV_Å": "under 0.05"}, "ground_state": {"method": "r²SCAN", "program": "dft", "energy_above_hull_meV_per_atom": 0, "magnetic_order": "none"}, "notes_on_the_results": {"notes": ["Without the coupling, neither edge is a threefold level that lies clear of the other bands, so no split-off energy is given.", "Spins at the valence edge: the band's two branches lie within 1 meV of each other. Near the zone-boundary point k = (0, 0, 1.5) they have no splitting that is linear in k, or one with a coefficient under 0.05 eV Å.", "Spins at the conduction edge: the band's two branches lie within 1 meV of each other. Near the zone-boundary point k = (0, 0, 1.5) they have no splitting that is linear in k, or one with a coefficient under 0.05 eV Å."]}, "run_times": {"this_property": ["r²SCAN+SOC single point with band energies (5 atoms, 175 k-points, with a search for the band edges over many further k-points): 8 s on 16 vCPUs (AMD EPYC)."]}}